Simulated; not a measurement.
{"formula": "MnAmO3", "space_group": "Pnma", "property": "plasma frequency and Fermi velocity", "method": {"name": "r²SCAN+U (U = 1.7 eV on Mn)", "program": "The DFT code and BoltzTraP2 26.3.1", "known_error": "In our tests on 28 metals, its plasma frequencies missed the measured ones by 13% in the median and were mostly too high, most of all in the magnets Fe and FeSn, at 1.7 and 2.6 times the measured."}, "notes": ["BoltzTraP2 interpolated the bands from 638 irreducible k-points. The sums over the Fermi surface are at 300 K, without spin–orbit coupling. The plasma frequency is Drude's, unscreened. All electrons are taken to have one mean free path λ, which isn't calculated. Correlations that make electrons heavier are left out.", "In reality an actinide's 5f bands are much changed by spin–orbit coupling and by correlation, which are left out, so these figures are only a rough guide wherever those bands reach the Fermi level.", "These figures depend on the U, and this method can leave a real Mott insulator metallic.", "These are the figures of the magnetic order that is given, and can change much with that order.", "The remaining notes are on the crystal's structure and ground state.", "Nearly all the compounds of Am from which the hull is built are copies of like elements' compounds, so a missing competing phase is likelier than usual.", "A partly filled 5f shell has several states in r²SCAN, and a calculation can end in one that is up to 0.1 eV per atom above the lowest, with another gap and another ranking of the magnetic orders. An order of the 5f electrons can distort a crystal far more here than it really does: in our tests it strained a cubic one by 3.5%. In our tests against measurement, r²SCAN bound trivalent americium too weakly, by about 0.8 eV for each Am atom, and tetravalent by 0.4. So it can make americium divalent where it really isn't.", "The ground state's moments on americium are the spins alone, without the orbital moments that spin–orbit coupling brings. In trivalent americium, the usual kind, the orbital moment cancels the spin, so americium may really have no moment.", "r²SCAN puts the filled 5f levels of americium too high and the empty ones too low, which can close a gap, and then makes its magnetic order unreliable.", "r²SCAN+U can choose the wrong magnetic order, or give one to a crystal that really has none."], "caution": "Some of these results are doubtful; see the notes after them.", "structure": {"cell": {"a": 5.845, "b": 7.555, "c": 5.413}, "sites": [["Mn", "4a", 0, 0, 0], ["Am", "4c", 0.0648, 0.25, 0.4924], ["O", "4c", 0.4742, 0.25, 0.5866], ["O", "8d", 0.1731, 0.5403, 0.704]], "relaxed_in": "r²SCAN+U (U = 1.7 eV on Mn)", "starting_structure": "a guess, made by putting other elements into another crystal's structure, with its cell estimated from like compounds, by learned potentials and a fit to DFT's volumes"}, "values": {"plasma_frequency_eV": 0.49, "rms_fermi_velocity_1e5_m_per_s": 1.28, "resistivity_times_mean_free_path_1e-16_ohm_m2": 292, "lowest_plasma_frequency_eV": 0.33, "highest_plasma_frequency_eV": 0.7, "resistivity_times_mean_free_path_along_best_axis_1e-16_ohm_m2": 166, "resistivity_times_mean_free_path_along_worst_axis_1e-16_ohm_m2": 505, "spin_polarisation_of_current_percent": -45}, "ground_state": {"method": "r²SCAN+U", "program": "dft", "energy_above_hull_meV_per_atom": 14, "magnetic_order": "ferrimagnetic", "kind_of_order_is_decided_in_this_method": false}, "notes_on_the_results": {"notes": ["The plasma frequency is 0.70 eV along b, 0.34 along a and 0.33 along c, with a root mean square of 0.49.", "The resistivity times λ is 166 × 10⁻¹⁶ Ω m² along b, 442 along a and 505 along c, with a harmonic mean of 292.", "The mean plasma frequency is 0.25 eV for the majority spin and 0.42 eV for the minority spin, which add in squares. In these sums the two spins have 0.04 and 0.03 states per eV and atom, with root-mean-square velocities of 0.87 and 1.70 × 10⁵ m/s. With one relaxation time, the current's spin polarisation is 45%, in favour of the minority spin.", "In this method it has few carriers, whose number rests on a slight overlap of the bands, so these figures are only rough.", "The remaining notes are on the crystal's structure and ground state.", "The crystal's relaxation began in space group P2_1/c with 20 atoms in the primitive cell, and ended within 0.03 Å of the higher symmetry of space group Pnma.", "The crystal comes out as a metal with its U, which suits insulators: a U favours moments, and an order of charges or orbitals that would open a gap can be missed.", "Spin–orbit coupling takes the ground state's density of states at the Fermi level from 0.07 to 0.23 per eV per atom."]}, "run_times": {"this_property": ["r²SCAN+U single point with band energies, 6 runs (20 atoms, 392 k-points, spin-polarised): from 2.4 min (bands at 91 k-points) to 6.4 min (bands at 319 k-points) on 16 vCPUs (Intel Xeon), summing to 26 min.", "BoltzTraP2, band interpolation and Boltzmann transport, 3 runs (20 atoms, 15 bands): from 4 s (250 irreducible k-points) to 6 s (638 irreducible k-points) on 4 vCPUs (Intel Xeon), summing to 15 s.", "Together these used 6.9 vCPU-hours."]}}